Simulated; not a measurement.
{"formula": "Ti3Sn7O20", "space_group": "Cmmm", "property": "point defect", "of": {"defect": "N on O's site", "site": ["O", "4h", 0.1942, 0, 0.5]}, "method": {"name": "r²SCAN supercell at one k-point, searched from several starting structures in PBEsol, corrected for its size, and set against HSE06's band edges", "program": "VASP 6.6.1, with our DFT code for the band edges and the permittivity, and pydefect 0.10.1 for the correction", "known_error": "Twenty-four acceptors' levels were 0.26 eV from measured ones on average, and mostly too deep; formation energies were 0.5 eV off for Schottky and Frenkel pairs, nearly all in halides, and a like calculation of neutral oxygen vacancies was 0.8 eV off."}, "notes": ["Charges from +1 to −1 were calculated, in a supercell of 120 atoms whose images lie 9.4 Å apart. There, at one mean-value k-point, away from Γ, VASP relaxed ten defect structures with PBEsol, and then, with r²SCAN, the best at each charge that the defect held. A relaxation stops, often at its first step in the second functional, once it is predicted to gain under 4 meV more in the first or 8 meV in the second, and that gain is counted. One that runs out of steps may have up to 50 meV left. The size correction (after Kumagai and Oba) uses a static permittivity of 20 to 23 by axis. Of three sites it is on the one that is lowest at a charge of −1, by 0.07 and 0.20 eV in PBEsol. Its other charges were started only there, and on another site its levels may differ. Of the six sites that O has, only three were calculated.", "N₂ and O₂ are taken as no richer than at 1000 K and 1 bar, and all else is at 0 K.", "Only the nearest neighbours are listed, so longer bonds may be left out. In such a compound of Ti, HSE06's gap may be too wide as well as too narrow, and the levels' depths err with it. The edges' error also passes into the formation energies of charged states, and of those with a shallow or localised carrier.", "The remaining notes are on the crystal's structure and ground state.", "The gap in r²SCAN is typically 20 to 30% too narrow, by our tests."], "caution": "Some of these results are doubtful; see the notes after them.", "values": {"host_band_gap_eV": 3.7, "stable_charges": [0, -1], "transition_levels": [{"charges": "0/-1", "above_valence_band_eV": 1.99, "below_conduction_band_eV": 1.72}], "formation_energy_with_fermi_level_at_valence_band_top_eV": {"0": 2.76, "-1": 4.75}, "formation_energy_with_fermi_level_in_mid_gap_eV": 2.76, "growth_for_these_energies": {"favours_the_defect": "most", "chemical_potentials_from_elements_at_0_K_eV": {"N": -1.03, "O": -2.8}, "in_equilibrium_with": ["the phases into which the crystal would decompose, in its place", "N₂ gas at 1000 K and 1 bar", "elemental Sn", "solid SnO₂ from the Materials Project"]}, "unpaired_electrons": {"0": 1, "-1": 0}, "capture_of_a_carrier": {"charge_before": -1, "captures": "hole", "zero_phonon_line_eV": 1.99, "relaxation_energy_eV": 0.89, "mean_phonon_energy_meV": 59, "huang_rhys_factor": 15.0, "classical_barrier_to_nonradiative_capture_eV": 0.34, "emission_peak_if_radiative_eV": 1.1, "emission_width_at_300_K_eV": 0.6}}, "structure": {"cell": {"a": 6.657, "b": 6.662, "c": 15.678}, "sites": [["Ti", "2a", 0, 0, 0], ["Ti", "4l", 0, 0.5, 0.2995], ["Sn", "2c", 0.5, 0, 0.5], ["Sn", "4k", 0, 0, 0.1993], ["Sn", "4k", 0, 0, 0.3975], ["Sn", "4l", 0, 0.5, 0.0995], ["O", "4h", 0.1942, 0, 0.5], ["O", "4i", 0, 0.2972, 0], ["O", "8n", 0, 0.3088, 0.2032], ["O", "8n", 0, 0.3092, 0.3955], ["O", "8o", 0.1912, 0, 0.0959], ["O", "8o", 0.2029, 0, 0.2987]], "relaxed_in": "r²SCAN", "starting_structure": "a calculated one from the Materials Project"}, "ground_state": {"method": "r²SCAN", "program": "our DFT code", "energy_above_hull_meV_per_atom": 30, "magnetic_order": "none"}, "notes_on_the_results": {"notes": ["Aligned by the mean electrostatic potential, HSE06's valence-band top lies 0.82 eV below r²SCAN's, and its conduction-band bottom 0.52 eV above r²SCAN's, whose gap is 2.37 eV with the supercell's settings. These values leave out spin–orbit coupling, which hardly changes the ground state's gap. Unless it is said below, a deep level stays put while those edges move, so its depth changes by that edge's shift.", "At a charge of −1, it has 3 Sn at 1.99 to 2.01 Å, where O had 3 Sn at 2.04 to 2.06 Å. At a charge of 0, with one unpaired electron and 77% of the atoms' spin on one N, it has 3 Sn at 2.07 to 2.10 Å, where O had 3 Sn at 2.04 to 2.06 Å.", "These energies put the crystal 30 meV per atom above its competing phases of other formulas, which is within the functional's error, so it is taken as level with them, which narrows the chemical potentials' range or fixes them.", "At a charge of −1 the defect can capture a hole from the valence-band top, which frees 1.99 eV. The atoms then move, by 1.9 amu^½ Å in mass-weighted distance, and give 0.89 eV to phonons, so the emission peaks at 1.10 eV. Of that relaxation, 0.26 eV is the correction for the cell's size, mostly for the ions' polarisation beyond it. The motion and its forces are only those within the cell. By the forces that set off that motion, the phonons' mean energy is 59 meV, and so the Huang–Rhys factor is 15. That makes the band 0.54 eV wide at half its height in the cold, and 0.60 eV at 300 K. The two states' parabolas cross 0.34 eV up, which is the classical barrier to capture without light. Any error in HSE06's gap passes into these energies. Stiff modes rule the phonons' mean energy, so the Huang–Rhys factor is a lower bound. The hole is taken from its band's edge, though by this method it first traps itself in this crystal, by 0.29 eV, which would lower the zero-phonon line by as much. In our tests in GaN, this method's emission peaks were 0.15 to 0.9 eV too low.", "With the Fermi level at the valence-band top, the formation energy is 4.34 eV at a charge of +1. By these runs that charge is never stable, and in a larger cell the defect may not keep it."]}, "run_times": {"this_property": ["Our DFT code, r²SCAN single point (30 atoms, 32 k-points): 15 s on 4 vCPUs (Intel Xeon 6975P-C).", "Our DFT code, HSE06 single point with band energies (30 atoms, 36 k-points, bands at 2 k-points): 78 s on 16 vCPUs (AMD EPYC 9R45).", "Our DFT code, r²SCAN single point with band energies (30 atoms, 50 k-points, bands at 4 k-points): 11 s on 4 vCPUs (AMD EPYC 9R45).", "Our DFT code, r²SCAN DFPT Γ-point phonons, permittivity and Born charges with their ground state (30 atoms, 50 k-points, further k-points of its own for the field's response): 5.3 min on 4 vCPUs (AMD EPYC 9R45).", "pydefect, finite-size charge corrections, 11 runs: 2 to 3 s each on 4 vCPUs (AMD EPYC), summing to 30 s.", "Its runs, timed or not, include those on the perfect crystal, and any on an element, but not those behind its hull of competing phases."]}}